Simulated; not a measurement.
{"formula": "Rb2PdCl4", "space_group": "P4/mmm", "property": "band gap", "method": {"name": "HSE06, without phonons or spin–orbit coupling, but for the values that name the coupling", "program": "dft", "known_error": "We have no test on such crystals, and in our tests on nine compounds of Pd, Pt or Ir without moments, none an oxide, fluoride or chloride, HSE06 missed the measured gap by 0.3 eV on average, either way."}, "notes": ["If this gap lies between the filled and the empty d levels of Pd, excitations within that shell can absorb light far below it."], "values": {"band_gap_eV": 3.24, "gap_type": "direct", "valence_top_at": "M", "conduction_bottom_at": "M", "least_direct_gap_eV": 3.24, "band_gap_with_spin_orbit_eV": 3.16}, "structure": {"cell": {"a": 7.179, "c": 4.258}, "sites": [["Rb", "2e", 0, 0.5, 0.5], ["Pd", "1a", 0, 0, 0], ["Cl", "4j", 0.2284, 0.2284, 0]], "relaxed_in": "r²SCAN+rVV10", "starting_structure": "a calculated one from the Materials Project"}, "ground_state": {"method": "r²SCAN+rVV10", "program": "dft", "energy_above_hull_meV_per_atom": 0, "band_gap_eV": 1.85, "magnetic_order": "none"}, "notes_on_the_results": {"notes": ["The gap with spin–orbit coupling is HSE06's, less the 0.08 eV that the coupling takes from the gap in r²SCAN on this structure."]}, "run_times": {"this_property": ["HSE06 single point with band energies (7 atoms, 54 k-points, bands at 5 k-points): 9 s on 16 vCPUs (AMD EPYC).", "r²SCAN single point, 2 runs (7 atoms): 5 s (48 k-points) and 7 s (180 k-points) on 4 vCPUs (AMD EPYC).", "r²SCAN single point with band energies, 2 runs (7 atoms, 48 k-points): 6 s (bands at 13 k-points) and 9 s (bands at 48 k-points) on 4 vCPUs (AMD EPYC).", "r²SCAN+SOC single point with band energies (7 atoms, 48 k-points, with a search for the band edges over many further k-points): 6 s on 16 vCPUs (AMD EPYC).", "Together these used 5.8 vCPU-minutes.", "Of these, the runs added for a study of the band edges with spin–orbit coupling (methods run: r²SCAN, r²SCAN+SOC) used 3.4 vCPU-minutes.", "A calculation may also rest on runs that weren't added for it."]}}